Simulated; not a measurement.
{"formula": "CuMgPdF6", "space_group": "P4_2nm", "property": "altermagnetism and spin splitting", "method": {"name": "r²SCAN+U (U = 3 eV on Cu)", "program": "dft", "known_error": "Its classing of a given order agreed with a second analysis for all 137 antiferromagnets in our tests, and r²SCAN overstated the largest splitting by 40% in the one metal that we set against photoemission (Yang et al., arXiv:2405.12575)."}, "notes": ["These values belong to the calculated collinear order, which may well not be the real one, and another order would have others.", "In the calculated order, spins are parallel out to 3.20 Å, and opposed in all of the Cu–Pd pairs at 3.72 Å and in none of the Cu–Cu pairs at 4.73 Å. The real crystal's pattern can be another.", "The remaining notes are on the crystal's structure and ground state.", "r²SCAN+U can choose the wrong magnetic order, or give one to a crystal that really has none.", "Where Cu is beyond divalent, the gap and the moments can be false: r²SCAN with a U gave both to LaCuO₃, whose films are paramagnetic metals (Wang et al., arXiv:2504.07369, 2025)."], "caution": "The crystal's structure or ground state is in some doubt; see the notes after the results.", "values": {"is_altermagnet": true, "largest_spin_moment_within_a_sphere_μB": 1.4, "wave_type": "d", "mean_splitting_in_the_top_1_eV_of_filled_states_eV": 0.073, "mean_splitting_in_the_bottom_1_eV_of_empty_states_eV": 0.063, "largest_splitting_in_those_filled_states_eV": 0.472, "is_clearly_below_other_sorts_of_order": false, "best_other_order_less_best_altermagnet_meV_per_magnetic_atom": 0.1}, "structure": {"cell": {"a": 4.726, "c": 9.67}, "sites": [["Cu", "2a", 0, 0, 0], ["Mg", "2a", 0, 0, 0.3356], ["Pd", "2a", 0, 0, 0.669], ["F", "4c", 0.1838, 0.1838, 0.174], ["F", "4c", 0.2104, 0.2104, 0.4913], ["F", "4c", 0.2073, 0.2073, 0.8421]], "relaxed_in": "r²SCAN+U (U = 3 eV on Cu)", "starting_structure": "a calculated one from the Alexandria database"}, "ground_state": {"method": "r²SCAN+U", "program": "dft", "energy_above_hull_meV_per_atom": 33, "magnetic_order": "antiferromagnetic", "kind_of_order_is_decided_in_this_method": false}, "notes_on_the_results": {"notes": ["It is an altermagnet, of d-wave type. No translation or inversion takes one spin's atoms to the other's, but a fourfold screw rotation does. So the two spins' bands are split, with a sign that changes across two surfaces through Γ. Of the orders that were searched, the best that isn't an altermagnet lies within 0.5 meV per Cu or Pd atom of it, which is too close to rank. An order that alternates from cell to cell is no altermagnet. For each of the 5 distinct ways to double the cell, the one that is most like this order was also run, with no atom moved from this order's own relaxed structure. The lowest of those, which alternates across the (001) planes, lies within 0.5 meV per Cu or Pd atom of it, which is too close to rank. The energy that is given for the best other order counts the lowest of the doubled cells too.", "The splittings leave out spin–orbit coupling, and are between each band and the same band of the other spin at its k-point. A mean splitting is over a mesh of 1,009 k-points that is skewed to keep off the planes where symmetry allows no splitting. The largest splitting found in the top 1 eV of the filled states is 0.47 eV, between −0.53 and −0.05 eV from the valence top, at a point near k = (0.25, 0.25, 0.5). Bands are paired in order of energy, which understates a splitting where they cross. Here k is in the reciprocal axes of the conventional cell.", "The remaining notes are on the crystal's structure and ground state.", "The magnetic order is undecided, since the lowest states are too close to rank with confidence.", "The crystal has moments on Pd, which has no U, and in our tests on such compounds the gap in r²SCAN+U was typically a third of HSE06's."]}, "run_times": {"this_property": ["r²SCAN+U single point with band energies, 2 runs (18 atoms, 192 k-points, bands at 252 k-points, spin-polarised): 67 to 76 s each on 16 vCPUs (AMD EPYC).", "r²SCAN+U single point, 6 runs (spin-polarised): from 17 s (18 atoms, 128 k-points) to 36 s (36 atoms, 64 k-points) on 16 vCPUs (AMD EPYC), summing to 3.1 min.", "Together these used 87 vCPU-minutes."]}}